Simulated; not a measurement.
{"formula": "ScMnRuH6", "space_group": "F-43m", "property": "magnetic ground state among collinear orders", "method": {"name": "r²SCAN", "program": "dft", "known_error": "On metals of V to Ni other than oxides and halides in our tests, it told rightly whether a magnet has a net moment or is an antiferromagnet in 82 of 96, made strong magnets' net moments 14% too large on average, and gave moments to 13 of 22 that have no magnetic order. Its competing phases and elements may have used any of our builds. Put on one zero, their energies agreed within 0.13 meV per atom in nine of ten, but about one magnetic run in fifty ended in another state."}, "notes": ["The moments are spins alone, and a site's is that within a sphere whose radius is about 0.4 of its atom's shortest bond.", "Moments that are too large can reverse the polarisation's sign, as they do in iron.", "In our tests r²SCAN made most magnetic metals' net moments too large, a few by over half. A weak moment can be several times too large, and even a large one may not be real."], "caution": "Some of these results are doubtful; see the notes after them.", "values": {"magnetic_order": "ferromagnetic", "kind_of_order_is_decided_in_this_method": true, "net_moment_μB_per_formula_unit": 4.02, "magnetisation_T": 0.65, "site_moments_μB": {"Sc": -0.16, "Mn": 3.97}, "spin_polarisation_at_fermi_level_percent": -88, "list_of_orders": [{"order": "parallel spins", "energy_meV_per_magnetic_atom": 0}, {"order": "spins opposed in 1/4 of the Mn–Mn pairs at 4.67 Å and half at 6.60 Å", "energy_meV_per_magnetic_atom": 27}, {"order": "spins opposed in half of the Mn–Mn pairs at 4.67 Å and all at 6.60 Å", "energy_meV_per_magnetic_atom": 67}, {"order": "spins opposed in 2/3 of the Mn–Mn pairs at 4.67 Å and 1/3 at 6.60 Å", "energy_meV_per_magnetic_atom": 84}]}, "structure": {"cell": {"a": 6.603}, "sites": [["Sc", "4a", 0, 0, 0], ["Mn", "4b", 0.5, 0.5, 0.5], ["Ru", "4c", 0.25, 0.25, 0.25], ["H", "24g", 0.506, 0.25, 0.25]], "relaxed_in": "r²SCAN", "starting_structure": "a calculated one, made by putting other elements into a structure from the Materials Project or the Crystallography Open Database and relaxing it with the learned potential PET-OMat"}, "ground_state": {"method": "r²SCAN", "program": "dft", "energy_above_hull_meV_per_atom": 0}, "notes_on_the_results": {"notes": ["By their coarse meshes of k-points, the list's energies can be several meV off.", "The polarisation is averaged over about 0.1 eV, and is negative since it favours the minority spin.", "This is the lowest state found from five collinear starts. The list's distances and energies, per Mn, are from rougher runs with fewer k-points, on the structure relaxed from parallel spins. With the two compared states relaxed and with the full k-points, the best other state of short period (spins opposed in half of the pairs at 4.67 Å and all at 6.60 Å) lies 53 meV per Mn higher. An order that turns over less often, as with two layers up and two down, or unevenly, as with one spin in four, lies closer to parallel spins, at +22 meV per Mn with the full k-points, but isn't counted as the best other state. The list leaves out further states, from +90 up.", "It isn't a half-metal: the majority spin has a gap of 2.20 eV, but the Fermi level lies 0.08 eV above it."]}}